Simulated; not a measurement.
{"formula": "NaZnSb", "space_group": "P4/nmm", "property": "Bader charges", "method": {"name": "r²SCAN, with Bader's analysis of the density", "program": "our DFT code", "known_error": "In our tests on over 100 crystals, our DFT code's and VASP's mean charges of an element differed by 0.01 e in the median, and by about 0.3 e at most, in perchlorates, where our DFT code's match a calculation with all the electrons."}, "notes": ["A Bader charge is not an oxidation state: in a salt it's usually smaller, and in an alloy it also counts how the atoms share the space.", "Our own script averages the atoms' charges, and gives any maximum of the density on a bond between two like atoms of a non-metal or metalloid to those atoms.", "Electrons between the atoms, as in an electride, count as an atom's unless the density has a maximum there.", "The values leave out spin–orbit coupling.", "The remaining notes are on the crystal's structure and ground state.", "A real form can lie above another if it is made at high pressure or temperature. DFT can also misrank two forms, as r²SCAN puts rutile above anatase, and hcp Co above bcc."], "caution": "The crystal's structure or ground state is in some doubt; see the notes after the results.", "structure": {"origin_choice": 2, "cell": {"a": 4.42, "c": 7.443}, "sites": [["Na", "2c", 0.25, 0.25, 0.3434], ["Zn", "2a", 0.75, 0.25, 0], ["Sb", "2c", 0.25, 0.25, 0.7778]], "relaxed_in": "r²SCAN", "starting_structure": "a measured one from the Crystallography Open Database"}, "values": {"mean_charges_e": {"Na": 0.83, "Zn": 0.31, "Sb": -1.14}, "mean_basin_volumes_Å3": {"Na": 10.4, "Zn": 17.1, "Sb": 45.1}}, "ground_state": {"method": "r²SCAN", "program": "our DFT code", "energy_above_hull_meV_per_atom": 9, "magnetic_order": "none"}, "notes_on_the_results": {"notes": ["The remaining notes are on the crystal's structure and ground state.", "The crystal lies 9 meV per atom above another structure of this formula, one built by analogy with a form of NaCdSb, in space group Pnma."]}, "run_times": {"this_property": ["Our DFT code, r²SCAN single point with Bader charges (6 atoms, 640 k-points): 11 s on 4 vCPUs (AMD EPYC)."]}}